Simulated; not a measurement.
{"formula": "Mn(H2PO2)2", "space_group": "R-3", "property": "lattice thermal conductivity", "of": {"temperature_K": 300}, "method": {"name": "the phonons' Boltzmann equation with three-phonon, four-phonon and isotope scattering but none by spins, and wave-like tunnelling between branches, on forces from r²SCAN", "program": "The DFT code, phono3py 4.13 and FourPhonon 1.3, with our own scripts for the force constants", "known_error": "In our tests near 300 K, some in PBEsol, crystals that were too anharmonic for this method or had imaginary modes came out at 0.3 to 4 times the measured value."}, "notes": ["The crystal is taken as perfectly ordered, and any mixing of its elements on one kind of site, as in a solid solution, would usually lower the conductivity, and greatly if their masses differ widely.", "The forces are those of the antiferromagnetic state that was calculated, at 0 K. Heat that the spins carry is left out, and so is their scattering of phonons. That scattering would lower the lattice's part, above all where the spins are disordered. In our test at 300 K, MnF₂, MnO and MnTe, and NiO and Fe₂O₃ with a U, came out at 0.7 to 1.4 times their measured conductivities, but Cr₂O₃ at 3.4 times.", "An element's sites are numbered in the order in which the structure lists them.", "Wavevectors q are in the reciprocal axes of the conventional cell. After ≡ comes the shortest equivalent one.", "The remaining notes are on the crystal's structure and ground state.", "r²SCAN can choose the wrong magnetic order, or give one to a crystal that really has none."], "caution": "Some of these results are doubtful; see the notes after them.", "structure": {"cell": {"a": 20.627, "c": 8.046}, "sites": [["Mn", "18f", 0.0273, 0.2947, 0.3104], ["H", "18f", 0.04, 0.5003, 0.3526], ["H", "18f", 0.0351, 0.2024, 0.8772], ["H", "18f", 0.0701, 0.8869, 0.613], ["H", "18f", 0.0883, 0.8483, 0.1239], ["P", "18f", 0.0228, 0.7866, 0.0605], ["P", "18f", 0.0772, 0.5498, 0.2196], ["O", "18f", 0.0147, 0.7157, 0.1393], ["O", "18f", 0.023, 0.79, 0.8737], ["O", "18f", 0.0412, 0.5982, 0.194], ["O", "18f", 0.0798, 0.5072, 0.0707]], "relaxed_in": "r²SCAN", "starting_structure": "a calculated one from the Materials Project"}, "values": {"conductivity_W_per_m_K": null}, "ground_state": {"method": "r²SCAN", "program": "dft", "energy_above_hull_meV_per_atom": 43, "magnetic_order": "antiferromagnetic"}, "notes_on_the_results": {"notes": ["The conductivity isn't settled, since at 300 K the calculated widths of its phonons are on average 72.9% of their frequencies, counting none as over 100%, and we trust this perturbation theory only up to 8%. Without four-phonon scattering, whose calculated rates are unsure once they are so high, the mean width would be 16.9%. The fitted force constants give no imaginary phonon.", "The solution itself came to 2.82 W/(m K), as a mean over directions. That and the figures below may be far off, and count as no values. In our tests, crystals that were too anharmonic mostly came out at 0.4 to 0.9 times their measured conductivities, but CuI at 4 times. The force constants were fitted to the forces in 24 randomly displaced supercells, with Born charges found by perturbation theory with PBEsol+U, on the crystal as relaxed in that, with a U of 3.9 eV on Mn.", "By direction, the solution came to 3.06 W/(m K) in the plane of a and b, and 2.34 along c.", "The heat capacity is 1.48 MJ/(m³ K). In displacements as large as classical thermal motion's, the cubic forces are 16% of the harmonic ones. The strongest bonds set that figure, which says little of a loosely held atom. Over all the modes, most of which carry little heat, the phonons' widths are on average 72.9% of their frequencies, and would be 16.9% without four-phonon scattering. Four-phonon collisions make 76% of the scattering of those that carry the heat.", "Half of the heat is carried by phonons below 164 cm⁻¹, and nine tenths below 486, in a spectrum that reaches 2440 and whose widest gap runs from 1233 to 2386. Half is carried by free paths of over 0.08 nm, in modes that hold 3.5% of the heat capacity. Half is carried by phonons that are faster than 0.78 km/s, and half by those that live longer than 0.12 ps. These medians follow whichever modes still carry the heat, so more scattering can raise them.", "By frequency, in steps of 50 cm⁻¹ from zero, the shares of the heat are 37, 3, 7, 8, 3, 15, 8, 0, 0 and 13%, with 5% above 500. By branch, counted from the lowest at each wavevector, the first 6 carry 20, 9, 8, 0, 0 and 0%, and the other 192 together 63%.", "These are the 8 modes with the largest shares of the heat on this mesh of 135 wavevectors, each with its number of equivalent wavevectors, its frequency, speed and lifetime, and their joint share: branch 1 at q = (0, 1/3, 1/5), ×6, 16 cm⁻¹, 1.8 km/s, 0.26 ps, 5.9%; branch 3 at q = (1/3, 0, 0), ×6, 13 cm⁻¹, 2.7 km/s, 0.13 ps, 5.8%; branch 2 at q = (1/3, 0, 0), ×6, 11 cm⁻¹, 2.5 km/s, 0.15 ps, 5.5%; branch 1 at q = (0, 2/3, 1/5), ×6, 20 cm⁻¹, 1.6 km/s, 0.44 ps, 5.1%; branch 1 at q = (1/3, 0, 0), ×6, 7 cm⁻¹, 1.4 km/s, 0.22 ps, 2.5%; branch 3 at q = (2/3, 0, 0), ×6, 24 cm⁻¹, 1.8 km/s, 0.09 ps, 1.4%; branch 2 at q = (2/3, 0, 0), ×6, 21 cm⁻¹, 1.8 km/s, 0.09 ps, 1.3%; branch 1 at q = (1/3, 0, 1/5), ×6, 16 cm⁻¹, 1.8 km/s, 0.05 ps, 1.1%. The modes nearest Γ also stand for the longer waves that the mesh misses, so their shares, and those of the lowest frequencies, depend on the mesh. The four-phonon rates are sampled at random, so the lifetime and share of a mode that is scattered mostly that way can be far off.", "It would be 4% higher without four-phonon scattering, the same with one isotope of each element, and the same by relaxation times. Tunnelling between modes gives 100% of it, or 2.8 W/(m K), which is left out of the shares of the heat above. In grains of 100 nm, whose walls scatter every phonon, it is 2.82 W/(m K), or 100% as much. That includes 2.8 W/(m K) of tunnelling, which was calculated again with the walls' scattering added to the modes' widths. Of the heat in those grains, tunnelling aside, half is carried below 164 cm⁻¹ and nine tenths below 486, and the lowest three branches carry 37%. With tunnelling, the conductivity within such a grain is 3.06 W/(m K) along a, 3.06 along b and 2.34 along c. Tunnelling isn't calculated again for the mean values without four-phonon scattering and with one isotope of each element, but is held at 2.8 W/(m K).", "By the fitted force constants, the lowest optical mode at Γ is 40 cm⁻¹, moving the atoms mostly perpendicular to c, with 71% of its kinetic energy on P (53% on P1 and 17% on P2) and 26% on H (10% on H2 and 10% on H4); and the lowest mode of the waves that double the cell, at q = (0, 1/2, 1) ≡ (1/2, 1/2, 0), is 11 cm⁻¹, moving the atoms mostly perpendicular to c, with 34% of its kinetic energy on O, 33% on P (19% on P1 and 14% on P2) and 30% on Mn. Under 40 cm⁻¹ the fit can be off by tens of cm⁻¹, and can hide a weak instability. A mode can be low because its atoms are heavy, so these shares needn't show which atom is held most loosely.", "At 300 K its phonons are strongly damped. Heat then also shifts their frequencies, which is left out, and can change the value by a third or more. The widths and the four-phonon share may be too high, and the conductivity too low, since the crystal has stiff bonds, with phonons up to 2440 cm⁻¹, and where such bonds swing, as in a molecular ion, this method can overstate four-phonon scattering. Hydrogen's zero-point motion is large, and its effect on the force constants is left out. In our test, r²SCAN gave LiH 1.5 times its measured conductivity, and NaH 3 times a pressed pellet's.", "In its harmonic spectrum, by frozen waves, a mode at Γ or on the zone's boundary is too soft, beside the calculation's noise, to be sure of its frequency or that it's real.", "The remaining notes are on the crystal's structure and ground state.", "Without a U, the gap in r²SCAN of a compound with moments on an open d shell can be several times too narrow."]}, "run_times": {"this_property": ["Drawing of randomly displaced supercells: 38 s on 4 vCPUs (AMD EPYC).", "r²SCAN single point, 26 runs (spin-polarised): from 69 s (396 atoms, 1 k-point) to 4.2 min (660 atoms, 1 k-point) on 16 vCPUs, summing to 69 min.", "r²SCAN single point, 2 runs (660 atoms, 2 k-points, spin-polarised): 5.2 to 7.0 min each on 32 vCPUs (Intel Xeon).", "PBEsol+U single point, 2 runs (132 atoms, spin-polarised): 22 s (2×2×2 k-mesh) and 30 s (3×3×3 k-mesh) on 16 vCPUs.", "PBEsol+U relaxation (132 atoms, 2×2×2 k-mesh, spin-polarised, 9 steps): 59 s on 16 vCPUs (AMD EPYC).", "PBEsol+U single point with band energies, 2 runs (132 atoms, 3×3×3 k-mesh, spin-polarised): 67 s (bands at 14 k-points) and 83 s (bands at 18 k-points) on 16 vCPUs (AMD EPYC).", "PBEsol+U DFPT permittivity and Born charges with their ground state (132 atoms, 2×2×2 k-mesh, further k-points of its own for the field's response, spin-polarised): 95 s on 16 vCPUs (AMD EPYC).", "phono3py and FourPhonon, phonon Boltzmann transport with three-phonon scattering and randomly sampled four-phonon processes, after a fit of force constants to given forces (66 atoms, 135 three-phonon q-points): 37 min on 16 vCPUs (AMD EPYC).", "Together these used 36 vCPU-hours."]}}